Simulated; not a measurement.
{"formula": "CaCu3Mn4O12", "space_group": "Im-3", "property": "electric field gradients and quadrupole couplings", "method": {"name": "r²SCAN+U (U = 3 eV on Cu and 1.7 eV on Mn)", "program": "dft", "known_error": "In our tests on 74 crystals, none a known magnet or with a U, 83 quadrupole couplings lay typically 10% from the measured ones, but small ones can be far off, and in four salts with nearly degenerate d orbitals Fe's Mössbauer splittings were mostly 1.6 to 3 times too large."}, "notes": ["The gradients are for atoms at rest. Vzz is the tensor's principal value of largest size. A coupling is the size of eQVzz/h, for the isotope's tabulated quadrupole moment Q (Stone, IAEA, INDC(NDS)-0833, 2021).", "The gradients are those of the magnetic state, whose order, uneven filling of the orbitals or slight distortion can give a site a gradient or an asymmetry that the structure's symmetry forbids. Where it makes a site's atoms differ, the largest is given. An NQR line leaves out the hyperfine field of that order, which would split it.", "The remaining notes are on the crystal's structure and ground state.", "In our tests on ten oxides and oxychlorides of divalent Cu, the gap in r²SCAN with a U missed measured ones by 0.4 eV on average, and was from 1.0 too narrow to 0.4 too wide.", "r²SCAN+U can choose the wrong magnetic order, or give one to a crystal that really has none.", "Where Cu is beyond divalent, the gap and the moments can be false: r²SCAN with a U gave both to LaCuO₃, whose films are paramagnetic metals (Wang et al., arXiv:2504.07369, 2025)."], "caution": "The crystal's structure or ground state is in some doubt; see the notes after the results.", "structure": {"cell": {"a": 7.205}, "sites": [["Ca", "2a", 0, 0, 0], ["Cu", "6b", 0, 0.5, 0.5], ["Mn", "8c", 0.25, 0.25, 0.25], ["O", "24g", 0, 0.1826, 0.3012]], "relaxed_in": "r²SCAN+U (U = 3 eV on Cu and 1.7 eV on Mn)", "starting_structure": "a calculated one from the Materials Project"}, "values": {"sites": {"Ca": {"Vzz_1e21_V_per_m2": 0.0}, "Cu": {"Vzz_1e21_V_per_m2": -9.87, "asymmetry": 0.14, "Vzz_axis": "along ⟨100⟩", "isotope": "63Cu", "quadrupole_coupling_size_MHz": 52.5, "highest_NQR_line_MHz": 26.3}, "Mn": {"Vzz_1e21_V_per_m2": -1.2, "asymmetry": 0.0, "isotope": "55Mn", "quadrupole_coupling_size_MHz": 9.6, "highest_NQR_line_MHz": 2.88}, "O": {"Vzz_1e21_V_per_m2": -9.39, "asymmetry": 0.74, "isotope": "17O", "quadrupole_coupling_size_MHz": 5.81, "highest_NQR_line_MHz": 1.6}}}, "ground_state": {"method": "r²SCAN+U", "program": "dft", "energy_above_hull_meV_per_atom": 0, "magnetic_order": "ferrimagnetic"}, "notes_on_the_results": {"notes": ["Among the atoms of Cu, Vzz lies along 3 different directions.", "By Löwdin's projections, Cu's d orbitals hold 9.29 electrons, and dxy + dx²−y² − (dxz + dyz)/2 − dz² is −0.62, with z along the axis of Vzz. These counts move charge from anions to cations, so they compare only between sites with like neighbours, and to about 0.03 electron. A positive imbalance makes Vzz more positive, but uneven p orbitals, which aren't counted, often outweigh it.", "The remaining notes are on the crystal's structure and ground state.", "The crystal's relaxation began in space group C2/m with 20 atoms in the primitive cell, and ended within 0.03 Å of the higher symmetry of space group Im-3.", "The electrons with a U may settle in several states, and this is the lowest that a search found in this cell."]}, "run_times": {"this_property": ["r²SCAN+U single point with electric field gradients (20 atoms, 6×6×6 k-mesh, spin-polarised): 38 s on 4 vCPUs (AMD EPYC).", "r²SCAN+U single point (20 atoms, 6×6×6 k-mesh, spin-polarised): 50 s on 4 vCPUs (AMD EPYC).", "Together these used 5.9 vCPU-minutes."]}}